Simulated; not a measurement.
{"formula": "SrAu4In2Al", "space_group": "R-3m", "property": "relaxed structure and formation energy", "method": {"name": "r²SCAN", "program": "dft", "known_error": "On alloys and other crystals with few anions or none in our tests, it missed measured formation enthalpies by 0.05 eV per atom and volumes by 1.5% on average. Its competing phases and elements may have used any of our builds. Put on one zero, their energies agreed within 0.13 meV per atom in nine of ten, but about one magnetic run in fifty ended in another state."}, "notes": ["A learned potential took the relaxation's first steps, and DFT finished it. No distortion of lower symmetry was looked for, except any that an order of spins or orbitals brings, so the crystal may be unstable against one.", "The values with spin–orbit coupling rest on a further run, with no atom moved. All the others leave it out.", "The hull is built from a list of measured and predicted phases of these elements, in the same method. Most of those were relaxed by a learned potential and then loosely by DFT, which in a few left the potential's cell as it was.", "In our tests the cohesive energies of 22 transition metals missed by 0.4 eV per atom on average, and a compound carries its elements' errors in proportion.", "The states at the Fermi level are averaged over about 0.1 eV.", "A label such as Au1 counts that element's sites, in the structure's order.", "The formation energy is relative to fcc Sr (ferromagnetic in r²SCAN, unlike the real metal; the moments lower that metal by about 8 meV per Sr atom), fcc Au, tetragonal In and fcc Al.", "Our list of phases has no other structure of this formula, so none was compared."], "values": {"formation_energy_eV_per_atom": -0.459, "energy_above_hull_meV_per_atom": 97, "cohesive_energy_eV_per_atom": 3.44, "band_gap_eV": 0.0, "states_at_fermi_level_per_eV_per_atom": 0.3, "unenhanced_sommerfeld_coefficient_mJ_per_K2_per_mol_of_atoms": 0.7, "density_g_per_cm3": 10.66, "volume_Å3_per_atom": 22.04, "magnetic_order": "none", "formation_energy_with_spin_orbit_eV_per_atom": -0.464, "band_gap_with_spin_orbit_eV": 0.0, "states_at_fermi_level_with_spin_orbit_per_eV_per_atom": 0.31, "dimensions_of_bonding": 3, "is_polar": false, "nearest_neighbours_Å": {"Au–In": 2.71, "Au–Al": 2.73, "Sr–Au": 3.35}, "neighbours": {"Sr": "6 Au at 3.35 Å and 6 In at 3.62 Å", "Au1": "3 Al at 2.74 Å, 4 In (1 at 2.92 and 3 at 3.16 Å) and 6 Au (3 at 2.94 and 3 at 3.41 Å)", "Au2": "3 In at 2.71 Å, 1 Al at 2.73 Å, 3 Sr at 3.35 Å and 3 Au at 3.41 Å", "In": "7 Au (3 at 2.71, 1 at 2.92 and 3 at 3.16 Å), 3 Al at 3.53 Å and 3 Sr at 3.62 Å", "Al": "8 Au (2 at 2.73 and 6 at 2.74 Å) [cube]"}, "lowest_mixture_of_other_formulas": [{"formula": "Sr2Au6Al3", "space_group": "R-3c", "share_of_atoms": 0.458, "formation_energy_eV_per_atom": -0.702, "structure_is_by_analogy": true}, {"formula": "SrAu3In3", "space_group": "Pmmn", "share_of_atoms": 0.292, "formation_energy_eV_per_atom": -0.562, "structure_is_from": "the Materials Project"}, {"formula": "AuIn", "space_group": "Cmcm", "share_of_atoms": 0.25, "formation_energy_eV_per_atom": -0.28, "structure_is_from": "our own calculations"}], "energy_above_that_mixture_meV_per_atom": 97}, "structure": {"cell": {"a": 4.628, "c": 28.523}, "sites": [["Sr", "3a", 0, 0, 0], ["Au", "6c", 0, 0, 0.1452], ["Au", "6c", 0, 0, 0.4044], ["In", "6c", 0, 0, 0.2475], ["Al", "3b", 0, 0, 0.5]], "relaxed_in": "r²SCAN", "before_relaxation": {"source": "a calculated one from the Alexandria database", "space_group": "R-3m", "cell": {"a": 4.681, "c": 28.48}, "sites": [["Sr", "3a", 0, 0, 0], ["Au", "6c", 0, 0, 0.1443], ["Au", "6c", 0, 0, 0.4028], ["In", "6c", 0, 0, 0.2479], ["Al", "3b", 0, 0, 0.5]]}}, "notes_on_the_results": {"notes": ["No lower state came from starting with parallel spins."]}, "run_times": {"relaxation_and_ground_state": ["The learned potential PET-MAD, first guess at the structure, which DFT may not use (8 atoms): 16 s on 4 vCPUs (AMD EPYC).", "r²SCAN single point, 5 runs (8 atoms): from 8 s (242 k-points, light settings) to 17 s (578 k-points) on 4 vCPUs, summing to 62 s.", "r²SCAN relaxation, 2 runs (8 atoms): 6 s (256 k-points, 5 steps) and 13 s (578 k-points, 4 steps) on 16 vCPUs (AMD EPYC).", "r²SCAN single point with band energies (8 atoms, 338 k-points, bands at 154 k-points): 8 s on 16 vCPUs (AMD EPYC).", "r²SCAN single point with density of states (8 atoms, 100 k-points, 800-point k-mesh for the density of states): 17 s on 4 vCPUs (Intel Xeon).", "r²SCAN+SOC single point with density of states (8 atoms, 100 k-points, 800-point k-mesh for the density of states): 13 s on 16 vCPUs (AMD EPYC).", "Together these used 17 vCPU-minutes."]}}